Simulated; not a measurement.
{"formula": "La2AuAs2O", "space_group": "C2/m", "property": "refractive index and optical absorption", "method": {"name": "r²SCAN with spin–orbit coupling, by independent particles, with the shift that would give HSE06's gap without the coupling, and without excitons, local fields or phonons", "program": "dft", "known_error": "In our tests it missed 15 measured gaps of compounds of Tl, Pb or Bi by 0.4 eV on average, mostly too low, and eight refractive indices were 4% too high."}, "notes": ["Each transition is smeared by 0.1 eV, which limits how well an onset is placed.", "Local fields, which are strong in a molecule or a molecular ion, would lower the index most along its bonds, and can halve the birefringence. r²SCAN misplaces the f levels of La, so the transitions from or to them are unreliable."], "caution": "The crystal's structure or ground state is in some doubt; see the notes after the results.", "values": {"refractive_index_at_long_wavelengths": 3.72, "electronic_permittivity": 13.8, "refractive_index_at_589_nm": 3.91, "refractive_index_at_589_nm_by_polarisation": {"nearly perpendicular to the bc plane": 3.51, "along b": 4.0, "at 10° from c": 4.2}, "birefringence_at_long_wavelengths": 0.794, "birefringence_at_589_nm": 0.687, "abbe_number": null, "onset_of_direct_absorption_at_1_per_μm_eV": 0.86, "onset_above_band_gap_eV": 0.58, "onset_of_direct_absorption_at_10_per_μm_eV": 1.55, "direct_absorption_at_589_nm_per_μm": 24, "efficiency_of_an_ideal_solar_cell_0.5_μm_thick_by_direct_absorption_percent": 3.3}, "structure": {"cell": {"a": 15.634, "b": 4.393, "c": 10.361, "beta": 130.79}, "sites": [["La", "4i", 0.1356, 0, 0.318], ["La", "4i", 0.1772, 0, 0.7362], ["Au", "4i", 0.4135, 0, 0.1278], ["As", "4i", 0.1463, 0, 0.0279], ["As", "4i", 0.4456, 0, 0.5459], ["O", "4i", 0.2769, 0, 0.628]], "relaxed_in": "r²SCAN", "starting_structure": "a calculated one, made by putting other elements into a structure from the Materials Project or the Crystallography Open Database and relaxing it with the learned potential PET-OMat"}, "ground_state": {"method": "r²SCAN", "program": "dft", "energy_above_hull_meV_per_atom": 0, "magnetic_order": "none"}, "notes_on_the_results": {"notes": ["Every transition is moved up by 0.16 eV, which without the coupling would make the least direct gap 0.37 eV, as in HSE06. The coupling widens r²SCAN's least direct gap by 0.04 eV, to 0.25 eV, which the shift makes 0.41 eV. It widens r²SCAN's band gap by 0.03 eV, and the same change turns the 0.25 eV in HSE06 into 0.28 eV.", "Direct absorption that is under 1 per μm, but can still matter in a thick piece, begins at the least direct gap of 0.41 eV.", "Some polarisation reaches 1 per μm at 0.83 eV, and at 1.45 eV all of them do, a spread of 0.62 eV. The first polarisation lies at 52° from c and the last at 13° from a, 89° apart.", "Up to 7 eV, the mean ε₂, smoothed, has peaks of 9.8 at 1.8 eV and 12 at 3.3 eV.", "Light of 589 nm lies above the direct gap, so the index there is the real part of a complex one, which we haven't tested and which can change fast with the wavelength. The mean index doesn't rise from 656 nm to 486, where it is 3.67 and 3.65, so it has no Abbe number.", "Sunlight (AM1.5G) offers 69.0 mA/cm² above the band gap of 0.28 eV, of which a film 500 nm thick on a mirror, with no reflection at its front, absorbs 56.9 by direct transitions. With only the radiative loss of a perfect absorber with that gap, a film's efficiency would be 3.3%.", "Without the coupling, by the same functional and shift, absorption would reach 1 per μm at 0.85 eV, which is 0.60 eV above its band gap of 0.25 eV; the spread between polarisations would be 0.66 eV; at 589 nm the absorption would be 21 per μm and the index 3.94; a film's efficiency would be 2.4%.", "The onsets share the error of HSE06's gap. In our tests on 27 semiconductors to which it gave under 1 eV, HSE06 missed the measured gap by 0.2 eV on average.", "The remaining notes are on the crystal's structure and ground state.", "In r²SCAN, a gap as narrow as this crystal's is often half the real one, or less."]}, "run_times": {"this_property": ["r²SCAN single point (12 atoms, 40 k-points): 11 s on 4 vCPUs (AMD EPYC).", "HSE06 single point with band energies, 4 runs (12 atoms, 72 k-points): from 58 s (bands at 5 k-points) to 65 s (bands at 11 k-points) on 16 vCPUs (AMD EPYC), summing to 4.0 min.", "r²SCAN+SOC single point with band energies (12 atoms, 72 k-points, with a search for the band edges over many further k-points): 26 s on 16 vCPUs (AMD EPYC).", "r²SCAN+SOC ground state and band symmetries (12 atoms, 6×6×6 k-mesh): 2.4 min on 16 vCPUs (AMD EPYC).", "r²SCAN+SOC single point with independent-particle optics (12 atoms, 135 k-points, 1,080-point k-mesh for the optics, 198 empty bands): 26 min on 32 vCPUs (AMD EPYC).", "r²SCAN single point with independent-particle optics (12 atoms, 135 k-points, 1,080-point k-mesh for the optics, 99 empty bands): 2.7 min on 16 vCPUs (AMD EPYC).", "r²SCAN single point with independent-particle optics (12 atoms, 135 k-points, 99 empty bands): 39 min on 4 vCPUs (AMD EPYC).", "Together these used 19 vCPU-hours."]}}